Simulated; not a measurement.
{"formula": "CoFeCrO4", "space_group": "P4_1", "property": "magnetic ground state among collinear orders", "method": {"name": "r²SCAN+U (U = 2.3 eV on Co, 2.5 eV on Fe and 1 eV on Cr)", "program": "dft", "known_error": "On oxides and halides with a U in our tests, it told rightly whether a magnet has a net moment or is an antiferromagnet in 158 of 184, missed measured ordered moments by 0.3 μB on average, and gave an order to 10 of 11 that really have none. Its competing phases and elements may have used any of our builds. Put on one zero, their energies agreed within 0.13 meV per atom in nine of ten, but about one magnetic run in fifty ended in another state."}, "notes": ["The moments are spins alone, and a site's is that within a sphere whose radius is about 0.4 of its atom's shortest bond.", "A label such as O2 counts that element's sites, in the structure's order.", "In our tests on oxides, the gap in r²SCAN with a U missed measured ones by 0.5 eV on average, and was about as often too wide as too narrow.", "With a U, an order of the d orbitals can distort a crystal far more than it really does."], "caution": "Some of these results are doubtful; see the notes after them.", "structure": {"cell": {"a": 5.919, "c": 8.321}, "sites": [["Co", "4a", 0.0001, 0.245, 0], ["Fe", "4a", 0.2533, 0.2545, 0.376], ["Cr", "4a", 0.2476, 0.5004, 0.7514], ["O", "4a", 0.0122, 0.2643, 0.7514], ["O", "4a", 0.0149, 0.7401, 0.7514], ["O", "4a", 0.2598, 0.5152, 0.5128], ["O", "4a", 0.2623, 0.4871, 0.9889]], "relaxed_in": "r²SCAN+U (U = 2.3 eV on Co, 2.5 eV on Fe and 1 eV on Cr)", "starting_structure": "a calculated one from the Open Quantum Materials Database"}, "values": {"magnetic_order": "ferrimagnetic", "kind_of_order_is_decided_in_this_method": true, "net_moment_μB_per_formula_unit": 1.0, "magnetisation_T": 0.16, "site_moments_μB": {"Co": 2.54, "Fe": -3.74, "Cr": 2.36, "O2": -0.06, "O1": -0.07, "O3": -0.08, "O4": -0.09}, "list_of_orders": [{"order": "the ground state's order (spins opposed in none of the Co–Co pairs at 2.94 Å, none of the Cr–Cr pairs at 2.98 Å, all of the Cr–Fe pairs at 3.47 Å and all of the Co–Fe pairs at 3.49 Å)", "energy_meV_per_magnetic_atom": -138}, {"order": "spins opposed in none of the Co–Co pairs at 2.94 Å, half of the Cr–Cr pairs at 2.98 Å, 3/4 of the Cr–Fe pairs at 3.47 Å and all of the Co–Fe pairs at 3.49 Å", "energy_meV_per_magnetic_atom": -122}, {"order": "spins opposed in none of the Co–Co pairs at 2.94 Å, all of the Cr–Cr pairs at 2.98 Å, half of the Cr–Fe pairs at 3.47 Å and all of the Co–Fe pairs at 3.49 Å", "energy_meV_per_magnetic_atom": -107}, {"order": "spins opposed in all of the Co–Co pairs at 2.94 Å, none of the Cr–Cr pairs at 2.98 Å, all of the Cr–Fe pairs at 3.47 Å and half of the Co–Fe pairs at 3.49 Å", "energy_meV_per_magnetic_atom": -101}, {"order": "Co opposed to Fe and Cr (spins opposed in none of the Co–Co pairs at 2.94 Å, none of the Cr–Cr pairs at 2.98 Å, none of the Cr–Fe pairs at 3.47 Å and all of the Co–Fe pairs at 3.49 Å)", "energy_meV_per_magnetic_atom": -69}, {"order": "Co and Fe opposed to Cr (spins opposed in none of the Co–Co pairs at 2.94 Å, none of the Cr–Cr pairs at 2.98 Å, all of the Cr–Fe pairs at 3.47 Å and none of the Co–Fe pairs at 3.49 Å)", "energy_meV_per_magnetic_atom": -66}, {"order": "parallel spins", "energy_meV_per_magnetic_atom": 0}]}, "measured": ["Measured on CoFeCrO4 (spinel, Fd-3m): saturation moment per atom 0.143 μB (4 K).", "Measured on FeCoCrO4 (spinel, Fd-3m): saturation moment per atom 0.143 μB."], "ground_state": {"method": "r²SCAN+U", "program": "dft", "energy_above_hull_meV_per_atom": 11}, "notes_on_the_results": {"notes": ["By their coarse meshes of k-points, the list's energies can be several meV off.", "The crystal's structure is within 0.1 Å of space group P4_122.", "The crystal's relaxation began in space group P4_122 with 28 atoms in the primitive cell, and didn't keep that symmetry.", "Spins are parallel out to 2.96 Å, and opposed in all of the Cr–Fe pairs at 3.45 Å and in all of the Co–Fe pairs at 3.47 Å.", "This is the lowest state found from 59 collinear starts. The list's distances and energies, per Co or Fe or Cr atom, are from rougher runs with fewer k-points, on the structure relaxed from parallel spins. With the two compared states relaxed and with the full k-points, this state lies 143 meV per Co or Fe or Cr atom below parallel spins. The list leaves out further states, from −93 up.", "The electrons with a U may settle in several states, and this is the lowest that a search found in this cell. The orbitals with a U have less symmetry than the starting structure, and the atoms were free to follow."]}}